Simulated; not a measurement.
{"material": "amorphous Nd₁O₀.₉₁N₀.₃₉ on 3C-SiC", "family": "amorphous insulators on silicon, germanium and other cubic channels", "design": {"channel": "3C-SiC", "host": "Nd", "guest": null, "share": 0.3, "nitrogen": 0.3}, "what": "one periodic stack of amorphous Nd₁O₀.₉₁N₀.₃₉ and 3C-SiC(001), with two interfaces", "formula": "Nd35C60N19O44Si70", "method": "A stack is periodic, with two abrupt interfaces on 3C-SiC(001), and has no native oxide, interlayer, hydrogen or fixed charge. Both of the channel's faces end in Si. The insulator has just enough extra anions to take the electrons of the faces' cut bonds. The insulator was melted and quenched between the faces by the learned potential PET-MAD, with every mass set to 25 u, under restraints that keep the channel whole, its back bonds free of anions, the anions apart and the film unpolarised. Then r²SCAN relaxed it for up to about eight steps at one k-point, with the channel's inner planes held, and lined up the two sides by the potentials at their atoms. The insulator's edges are medians over 6 cells of the glass alone, which PET-MAD quenched and r²SCAN relaxed. They are from PBE0 with 1/ε∞ of exact exchange, in one snapshot of PET-MAD's zero-point and 300 K vibrations. The channel's edges are HSE06's at r²SCAN's lattice, with the valence edge raised as spin–orbit coupling raises r²SCAN's. The code is our DFT code, but for the channel's lattice and spin–orbit shift and the glass's ε∞, which are VASP's.", "check_against_measurements": {"summary": "This method failed its check, against internal photoemission from one group on 12 channels and photoemission from seven groups on silicon. Between channels, a change in the insulator's conduction edge over the channel's valence edge was 0.68 eV off (root mean square), where 0.5 was allowed and predicting no change gives 0.70. A change of insulator was 0.69 eV off for electrons, against 0.64, and 0.87 for holes, against 0.92. Without silica, both were about twice as far off as predicting no change. Against internal photoemission, the conduction edges of insulators other than silica lay 0.5 eV too low on silicon, on average, and 0.5 eV too high on germanium. Barriers for holes were 0.7 eV too high on average, and Al₂O₃'s and HfO₂'s on silicon 0.9 to 2.3 eV too high. Nine of the alloy channels weren't compared, SiGe among them. The channel's gap, which the barrier for electrons subtracts, is unchecked, as are the density, the permittivity and the bonds.", "properties": {}}, "known_limit": "Where our DFT code holds a lanthanide's 4f shell in the core, it uses pslibrary's PAW files with an added f projector. That projector was set by agreement with VASP, so a repeat in VASP isn't wholly independent.", "caveats": ["The potential feels no long-range field, and it sets where the ions near the interface end up, and so the interface's dipole. Melting eight pairs again in r²SCAN moved their mean barriers by up to 0.7 eV, and the standard errors leave that out.", "A stack has a gap if r²SCAN gives it over 0.3 eV at its one k-point. The others are averaged in, and the mean is unsound if they are the majority.", "The learned potential treated Nd as La. DFT has Nd with its 4f shell in the core, so the edges leave out any 4f levels.", "By our own rule, a cell is partly crystallised if its cations' strongest Bragg peak is over half a perfect crystal's. Glassy ones have 0.15 to 0.4 of it, and some lie between.", "The hybrid's gaps of these glasses can miss those of real films by about 2 eV either way. Silica's is 9.9 eV against a measured 8.9 (Afanas'ev and Stesmans, 2000)."], "this_stack": {"electron_barrier_ev": 0.615, "hole_barrier_ev": -0.02, "r2scan_gap_at_one_k_point_ev": 1.776}, "mean_of_all_stacks": {"electron_barrier_ev": 0.916, "hole_barrier_ev": -0.321, "percent_with_a_gap": 90.0}, "partly_crystallised": false, "strongest_bragg_peak_of_the_cations": 0.341, "mean_atom_of_the_channel_faces": {"bonds_to_insulator_anions": 2.0, "bonds_to_insulator_cations": 0.0, "bonds_along_the_face": 0.0, "share_with_under_four_bonds": 0.0}, "largest_force_left_ev_angstrom": 0.258, "quench_ps": 14.4, "structure_from_learned_potential": {"lattice_angstrom": [[8.708, 4.354, 0.0], [-4.354, 8.708, 0.0], [0.0, 0.0, 33.662]], "sites_fractional": [["Si", 0.9938, 0.9974, 0.3877], ["Si", 0.3036, 0.1012, 0.3878], ["Si", 0.1763, 0.3942, 0.3842], ["Si", 0.4638, 0.4892, 0.3947], ["Si", 0.4063, 0.8025, 0.3869], ["Si", 0.7097, 0.9061, 0.3855], ["Si", 0.5928, 0.1975, 0.386], ["Si", 0.8874, 0.2982, 0.3859], ["Si", 0.8291, 0.6191, 0.3919], ["Si", 0.1229, 0.7066, 0.3863], ["C", 0.2431, 0.2467, 0.3553], ["C", 0.3526, 0.9517, 0.3556], ["C", 0.4521, 0.6448, 0.3582], ["C", 0.5414, 0.3541, 0.3579], ["C", 0.65, 0.0516, 0.3545], ["C", 0.7572, 0.7507, 0.3563], ["C", 0.8468, 0.4572, 0.3579], ["C", 0.9464, 0.1497, 0.3556], ["C", 0.055, 0.8524, 0.3556], ["C", 0.1485, 0.5504, 0.3538], ["Si", 0.0965, 0.1978, 0.3226], ["Si", 0.2026, 0.9015, 0.323], ["Si", 0.3022, 0.5989, 0.3231], ["Si", 0.3965, 0.3004, 0.3235], ["Si", 0.5002, 0.0004, 0.3227], ["Si", 0.6029, 0.6962, 0.3247], ["Si", 0.6949, 0.4047, 0.3249], ["Si", 0.7991, 0.1001, 0.3224], ["Si", 0.904, 0.8009, 0.323], ["Si", 0.9973, 0.5017, 0.3228], ["C", 0.15, 0.05, 0.291], ["C", 0.45, 0.15, 0.291], ["C", 0.35, 0.45, 0.291], ["C", 0.65, 0.55, 0.291], ["C", 0.55, 0.85, 0.291], ["C", 0.85, 0.95, 0.291], ["C", 0.75, 0.25, 0.291], ["C", 0.05, 0.35, 0.291], ["C", 0.95, 0.65, 0.291], ["C", 0.25, 0.75, 0.291], ["Si", 0.0, 0.0, 0.2587], ["Si", 0.3, 0.1, 0.2587], ["Si", 0.2, 0.4, 0.2587], ["Si", 0.5, 0.5, 0.2587], ["Si", 0.4, 0.8, 0.2587], ["Si", 0.7, 0.9, 0.2587], ["Si", 0.6, 0.2, 0.2587], ["Si", 0.9, 0.3, 0.2587], ["Si", 0.8, 0.6, 0.2587], ["Si", 0.1, 0.7, 0.2587], ["C", 0.25, 0.25, 0.2264], ["C", 0.35, 0.95, 0.2264], ["C", 0.45, 0.65, 0.2264], ["C", 0.55, 0.35, 0.2264], ["C", 0.65, 0.05, 0.2264], ["C", 0.75, 0.75, 0.2264], ["C", 0.85, 0.45, 0.2264], ["C", 0.95, 0.15, 0.2264], ["C", 0.05, 0.85, 0.2264], ["C", 0.15, 0.55, 0.2264], ["Si", 0.1, 0.2, 0.194], ["Si", 0.2, 0.9, 0.194], ["Si", 0.3, 0.6, 0.194], ["Si", 0.4, 0.3, 0.194], ["Si", 0.5, 1.0, 0.194], ["Si", 0.6, 0.7, 0.194], ["Si", 0.7, 0.4, 0.194], ["Si", 0.8, 0.1, 0.194], ["Si", 0.9, 0.8, 0.194], ["Si", 1.0, 0.5, 0.194], ["C", 0.15, 0.05, 0.1617], ["C", 0.45, 0.15, 0.1617], ["C", 0.35, 0.45, 0.1617], ["C", 0.65, 0.55, 0.1617], ["C", 0.55, 0.85, 0.1617], ["C", 0.85, 0.95, 0.1617], ["C", 0.75, 0.25, 0.1617], ["C", 0.05, 0.35, 0.1617], ["C", 0.95, 0.65, 0.1617], ["C", 0.25, 0.75, 0.1617], ["Si", 0.0, 0.0, 0.1293], ["Si", 0.3, 0.1, 0.1293], ["Si", 0.2, 0.4, 0.1293], ["Si", 0.5, 0.5, 0.1293], ["Si", 0.4, 0.8, 0.1293], ["Si", 0.7, 0.9, 0.1293], ["Si", 0.6, 0.2, 0.1293], ["Si", 0.9, 0.3, 0.1293], ["Si", 0.8, 0.6, 0.1293], ["Si", 0.1, 0.7, 0.1293], ["C", 0.25, 0.25, 0.097], ["C", 0.35, 0.95, 0.097], ["C", 0.45, 0.65, 0.097], ["C", 0.55, 0.35, 0.097], ["C", 0.65, 0.05, 0.097], ["C", 0.75, 0.75, 0.097], ["C", 0.85, 0.45, 0.097], ["C", 0.95, 0.15, 0.097], ["C", 0.05, 0.85, 0.097], ["C", 0.15, 0.55, 0.097], ["Si", 0.1017, 0.1957, 0.0641], ["Si", 0.2022, 0.8968, 0.0648], ["Si", 0.3004, 0.5979, 0.0644], ["Si", 0.3992, 0.3011, 0.0643], ["Si", 0.4966, 0.0053, 0.0651], ["Si", 0.5988, 0.7028, 0.0649], ["Si", 0.7034, 0.4039, 0.0633], ["Si", 0.8014, 0.1025, 0.0654], ["Si", 0.8999, 0.7972, 0.0657], ["Si", 0.9972, 0.4955, 0.0633], ["C", 0.1543, 0.0429, 0.0319], ["C", 0.4491, 0.1536, 0.0312], ["C", 0.3504, 0.4495, 0.0311], ["C", 0.6511, 0.5581, 0.03], ["C", 0.5453, 0.8554, 0.0333], ["C", 0.8507, 0.9493, 0.0347], ["C", 0.7558, 0.2522, 0.0302], ["C", 0.0498, 0.3433, 0.0299], ["C", 0.9452, 0.6478, 0.0311], ["C", 0.2501, 0.7465, 0.0319], ["Si", 0.0073, 0.9718, 0.0023], ["Si", 0.2994, 0.0997, 0.9972], ["Si", 0.2022, 0.3909, 0.9982], ["Si", 0.5015, 0.501, 0.9992], ["Si", 0.399, 0.8038, 0.0], ["Si", 0.6937, 0.9213, 0.0054], ["Si", 0.5978, 0.2179, 0.0005], ["Si", 0.913, 0.2676, 0.9959], ["Si", 0.7899, 0.6334, 0.9968], ["Si", 0.0988, 0.6908, 0.0004], ["Nd", 0.6953, 0.8396, 0.4761], ["O", 0.0178, 0.3641, 0.6927], ["O", 0.4592, 0.7323, 0.7783], ["O", 0.9108, 0.9912, 0.7943], ["Nd", 0.0615, 0.1758, 0.9103], ["Nd", 0.7017, 0.7878, 0.6771], ["O", 0.4392, 0.3692, 0.7882], ["N", 0.1207, 0.8181, 0.6135], ["Nd", 0.318, 0.5462, 0.7596], ["Nd", 0.4097, 0.9888, 0.5329], ["N", 0.5556, 0.3588, 0.9704], ["Nd", 0.3846, 0.4422, 0.9059], ["Nd", 0.5833, 0.278, 0.7404], ["N", 0.2195, 0.3066, 0.8742], ["O", 0.5598, 0.8513, 0.4103], ["O", 0.7338, 0.7909, 0.9772], ["O", 0.3035, 0.4407, 0.4122], ["O", 0.2035, 0.8827, 0.5054], ["Nd", 0.0797, 0.4701, 0.8435], ["O", 0.9894, 0.2879, 0.5085], ["Nd", 0.8012, 0.2147, 0.5468], ["Nd", 0.7517, 0.4227, 0.9032], ["O", 0.8201, 0.5793, 0.9529], ["O", 0.6758, 0.9281, 0.8777], ["Nd", 0.4943, 0.4689, 0.6437], ["Nd", 0.4005, 0.9379, 0.7433], ["O", 0.0377, 0.9254, 0.8844], ["Nd", 0.5155, 0.2681, 0.4758], ["O", 0.3901, 0.4232, 0.7032], ["O", 0.033, 0.3468, 0.4114], ["O", 0.9564, 0.1082, 0.9775], ["O", 0.4884, 0.9583, 0.5976], ["Nd", 0.3518, 0.187, 0.823], ["Nd", 0.0024, 0.0426, 0.6248], ["O", 0.1207, 0.3717, 0.7777], ["Nd", 0.7115, 0.87, 0.5764], ["O", 0.8844, 0.647, 0.6875], ["Nd", 0.1069, 0.1036, 0.4851], ["Nd", 0.2444, 0.2386, 0.6823], ["Nd", 0.0986, 0.7881, 0.6938], ["O", 0.9888, 0.651, 0.4119], ["N", 0.4641, 0.1143, 0.696], ["Nd", 0.6046, 0.5561, 0.551], ["N", 0.0941, 0.0321, 0.6905], ["O", 0.7411, 0.2539, 0.4105], ["O", 0.5476, 0.0815, 0.7862], ["Nd", 0.0917, 0.8535, 0.8132], ["N", 0.8499, 0.9495, 0.415], ["O", 0.1545, 0.5459, 0.9751], ["O", 0.9064, 0.3279, 0.9515], ["O", 0.8094, 0.2801, 0.7707], ["Nd", 0.0476, 0.7756, 0.5479], ["Nd", 0.3554, 0.7692, 0.6177], ["N", 0.0456, 0.8307, 0.9722], ["N", 0.2183, 0.0266, 0.782], ["Nd", 0.2199, 0.8091, 0.9138], ["O", 0.1274, 0.5665, 0.5148], ["N", 0.3552, 0.9476, 0.9704], ["N", 0.3001, 0.2114, 0.5125], ["O", 0.0015, 0.2863, 0.5993], ["N", 0.0964, 0.6776, 0.7594], ["Nd", 0.576, 0.1405, 0.6378], ["Nd", 0.5177, 0.0568, 0.9139], ["N", 0.4498, 0.1511, 0.4142], ["O", 0.3656, 0.9433, 0.874], ["O", 0.8986, 0.6069, 0.8698], ["Nd", 0.9114, 0.4986, 0.4815], ["O", 0.5566, 0.2451, 0.8756], ["O", 0.3758, 0.5429, 0.5815], ["O", 0.683, 0.3557, 0.6767], ["Nd", 0.8466, 0.7875, 0.9087], ["Nd", 0.94, 0.4934, 0.7452], ["O", 0.8177, 0.6894, 0.5253], ["O", 0.5165, 0.5027, 0.44], ["O", 0.7072, 0.3946, 0.5077], ["N", 0.6396, 0.6761, 0.6194], ["O", 0.5741, 0.5725, 0.8847], ["Nd", 0.4942, 0.7462, 0.8456], ["O", 0.1472, 0.055, 0.4115], ["O", 0.3457, 0.7516, 0.6851], ["N", 0.628, 0.066, 0.5112], ["Nd", 0.0202, 0.1474, 0.7527], ["O", 0.652, 0.0623, 0.9779], ["N", 0.2706, 0.6348, 0.8659], ["Nd", 0.749, 0.1234, 0.8269], ["O", 0.4463, 0.6521, 0.9753], ["O", 0.3469, 0.2776, 0.6219], ["Nd", 0.2063, 0.3659, 0.5618], ["N", 0.7688, 0.9699, 0.637], ["O", 0.7572, 0.6158, 0.4349], ["Nd", 0.8672, 0.4358, 0.6421], ["O", 0.6729, 0.3556, 0.5951], ["N", 0.2647, 0.7534, 0.4142], ["O", 0.9299, 0.9912, 0.5515], ["N", 0.2453, 0.2461, 0.9696], ["Nd", 0.3185, 0.6621, 0.4786], ["N", 0.5079, 0.7586, 0.5141], ["O", 0.904, 0.2763, 0.8656]]}, "structure_after_r2scan": {"lattice_angstrom": [[8.708, 4.354, 0.0], [-4.354, 8.708, 0.0], [0.0, 0.0, 33.662]], "sites_fractional": [["Si", 0.9921, 0.9959, 0.3885], ["Si", 0.3045, 0.1013, 0.3874], ["Si", 0.1758, 0.3945, 0.3844], ["Si", 0.4649, 0.4865, 0.3956], ["Si", 0.4056, 0.8013, 0.3875], ["Si", 0.7097, 0.9045, 0.3864], ["Si", 0.5928, 0.197, 0.3863], ["Si", 0.8881, 0.2971, 0.3862], ["Si", 0.8288, 0.6154, 0.3929], ["Si", 0.1209, 0.7055, 0.3868], ["C", 0.2432, 0.2472, 0.3553], ["C", 0.3527, 0.9508, 0.3558], ["C", 0.4525, 0.6435, 0.3587], ["C", 0.542, 0.3536, 0.3583], ["C", 0.6498, 0.0504, 0.3549], ["C", 0.7566, 0.7487, 0.3571], ["C", 0.8472, 0.4559, 0.3583], ["C", 0.9465, 0.1487, 0.356], ["C", 0.0546, 0.8521, 0.356], ["C", 0.1476, 0.55, 0.3539], ["Si", 0.0965, 0.1975, 0.3229], ["Si", 0.202, 0.9013, 0.3233], ["Si", 0.302, 0.5984, 0.3235], ["Si", 0.3969, 0.3007, 0.3237], ["Si", 0.5004, 1.0, 0.3229], ["Si", 0.6029, 0.6956, 0.3252], ["Si", 0.6953, 0.4045, 0.3252], ["Si", 0.7988, 0.0997, 0.3228], ["Si", 0.9032, 0.8001, 0.3236], ["Si", 0.9969, 0.5016, 0.323], ["C", 0.15, 0.05, 0.291], ["C", 0.45, 0.15, 0.291], ["C", 0.35, 0.45, 0.291], ["C", 0.65, 0.55, 0.291], ["C", 0.55, 0.85, 0.291], ["C", 0.85, 0.95, 0.291], ["C", 0.75, 0.25, 0.291], ["C", 0.05, 0.35, 0.291], ["C", 0.95, 0.65, 0.291], ["C", 0.25, 0.75, 0.291], ["Si", 0.0, 0.0, 0.2587], ["Si", 0.3, 0.1, 0.2587], ["Si", 0.2, 0.4, 0.2587], ["Si", 0.5, 0.5, 0.2587], ["Si", 0.4, 0.8, 0.2587], ["Si", 0.7, 0.9, 0.2587], ["Si", 0.6, 0.2, 0.2587], ["Si", 0.9, 0.3, 0.2587], ["Si", 0.8, 0.6, 0.2587], ["Si", 0.1, 0.7, 0.2587], ["C", 0.25, 0.25, 0.2264], ["C", 0.35, 0.95, 0.2264], ["C", 0.45, 0.65, 0.2264], ["C", 0.55, 0.35, 0.2264], ["C", 0.65, 0.05, 0.2264], ["C", 0.75, 0.75, 0.2264], ["C", 0.85, 0.45, 0.2264], ["C", 0.95, 0.15, 0.2264], ["C", 0.05, 0.85, 0.2264], ["C", 0.15, 0.55, 0.2264], ["Si", 0.1, 0.2, 0.194], ["Si", 0.2, 0.9, 0.194], ["Si", 0.3, 0.6, 0.194], ["Si", 0.4, 0.3, 0.194], ["Si", 0.5, 1.0, 0.194], ["Si", 0.6, 0.7, 0.194], ["Si", 0.7, 0.4, 0.194], ["Si", 0.8, 0.1, 0.194], ["Si", 0.9, 0.8, 0.194], ["Si", 1.0, 0.5, 0.194], ["C", 0.15, 0.05, 0.1617], ["C", 0.45, 0.15, 0.1617], ["C", 0.35, 0.45, 0.1617], ["C", 0.65, 0.55, 0.1617], ["C", 0.55, 0.85, 0.1617], ["C", 0.85, 0.95, 0.1617], ["C", 0.75, 0.25, 0.1617], ["C", 0.05, 0.35, 0.1617], ["C", 0.95, 0.65, 0.1617], ["C", 0.25, 0.75, 0.1617], ["Si", 0.0, 0.0, 0.1293], ["Si", 0.3, 0.1, 0.1293], ["Si", 0.2, 0.4, 0.1293], ["Si", 0.5, 0.5, 0.1293], ["Si", 0.4, 0.8, 0.1293], ["Si", 0.7, 0.9, 0.1293], ["Si", 0.6, 0.2, 0.1293], ["Si", 0.9, 0.3, 0.1293], ["Si", 0.8, 0.6, 0.1293], ["Si", 0.1, 0.7, 0.1293], ["C", 0.25, 0.25, 0.097], ["C", 0.35, 0.95, 0.097], ["C", 0.45, 0.65, 0.097], ["C", 0.55, 0.35, 0.097], ["C", 0.65, 0.05, 0.097], ["C", 0.75, 0.75, 0.097], ["C", 0.85, 0.45, 0.097], ["C", 0.95, 0.15, 0.097], ["C", 0.05, 0.85, 0.097], ["C", 0.15, 0.55, 0.097], ["Si", 0.1012, 0.1956, 0.0636], ["Si", 0.2022, 0.8976, 0.0645], ["Si", 0.3003, 0.5988, 0.0642], ["Si", 0.3993, 0.3009, 0.064], ["Si", 0.4969, 0.0051, 0.0649], ["Si", 0.5994, 0.7028, 0.0647], ["Si", 0.7039, 0.4034, 0.0628], ["Si", 0.8019, 0.1024, 0.065], ["Si", 0.8997, 0.798, 0.0655], ["Si", 0.9968, 0.4959, 0.0632], ["C", 0.1544, 0.0431, 0.0317], ["C", 0.4493, 0.153, 0.0314], ["C", 0.3501, 0.4505, 0.0314], ["C", 0.6522, 0.5587, 0.03], ["C", 0.5471, 0.8554, 0.0337], ["C", 0.8518, 0.9497, 0.0344], ["C", 0.7559, 0.2512, 0.0301], ["C", 0.0475, 0.3434, 0.0298], ["C", 0.9453, 0.6488, 0.0313], ["C", 0.2506, 0.7475, 0.0321], ["Si", 0.0089, 0.9723, 0.0015], ["Si", 0.3008, 0.0986, 0.9968], ["Si", 0.2007, 0.3917, 0.9991], ["Si", 0.5014, 0.5023, 0.9992], ["Si", 0.4004, 0.8054, 0.0004], ["Si", 0.6946, 0.9212, 0.0053], ["Si", 0.5971, 0.2165, 0.0004], ["Si", 0.9114, 0.2667, 0.9951], ["Si", 0.791, 0.6348, 0.9967], ["Si", 0.099, 0.6921, 0.0006], ["Nd", 0.6838, 0.8316, 0.4764], ["O", 0.0311, 0.3448, 0.696], ["O", 0.4416, 0.7271, 0.7729], ["O", 0.9139, 0.9912, 0.7963], ["Nd", 0.0239, 0.1663, 0.9052], ["Nd", 0.7031, 0.7056, 0.675], ["O", 0.4359, 0.4028, 0.7841], ["N", 0.122, 0.8107, 0.6073], ["Nd", 0.3064, 0.5569, 0.7459], ["Nd", 0.4052, 0.9719, 0.5348], ["N", 0.554, 0.3584, 0.9714], ["Nd", 0.3705, 0.3698, 0.9118], ["Nd", 0.5766, 0.289, 0.7395], ["N", 0.187, 0.2948, 0.8731], ["O", 0.5593, 0.8497, 0.4111], ["O", 0.7352, 0.7924, 0.9765], ["O", 0.3013, 0.4419, 0.4129], ["O", 0.1893, 0.9173, 0.5058], ["Nd", 0.0642, 0.4697, 0.8426], ["O", 0.9839, 0.2772, 0.5109], ["Nd", 0.7971, 0.1884, 0.5469], ["Nd", 0.7465, 0.4348, 0.9045], ["O", 0.8246, 0.5821, 0.953], ["O", 0.7423, 0.9672, 0.8851], ["Nd", 0.5224, 0.4106, 0.6376], ["Nd", 0.4042, 0.9502, 0.7485], ["O", 0.0629, 0.9187, 0.8856], ["Nd", 0.5279, 0.2488, 0.4771], ["O", 0.3842, 0.4171, 0.6923], ["O", 0.0342, 0.3443, 0.4122], ["O", 0.959, 0.1086, 0.9766], ["O", 0.4773, 0.9063, 0.5977], ["Nd", 0.3329, 0.2191, 0.8181], ["Nd", 0.9869, 0.0095, 0.6276], ["O", 0.1177, 0.3606, 0.7796], ["Nd", 0.7057, 0.8364, 0.5801], ["O", 0.912, 0.6188, 0.6815], ["Nd", 0.1315, 0.1294, 0.4804], ["Nd", 0.2418, 0.2213, 0.6742], ["Nd", 0.0861, 0.7849, 0.697], ["O", 0.9875, 0.6498, 0.4124], ["N", 0.4628, 0.1185, 0.6973], ["Nd", 0.5808, 0.5557, 0.5456], ["N", 0.091, 0.0286, 0.6917], ["O", 0.7421, 0.2523, 0.411], ["O", 0.5376, 0.1038, 0.7868], ["Nd", 0.0958, 0.8449, 0.813], ["N", 0.8486, 0.9476, 0.4158], ["O", 0.1537, 0.5466, 0.9762], ["O", 0.8953, 0.3243, 0.9506], ["O", 0.8042, 0.2747, 0.7682], ["Nd", 0.0439, 0.7878, 0.5427], ["Nd", 0.3355, 0.7285, 0.6207], ["N", 0.0477, 0.8305, 0.9718], ["N", 0.2223, 0.0279, 0.7855], ["Nd", 0.2314, 0.7907, 0.9142], ["O", 0.1135, 0.5793, 0.5086], ["N", 0.3589, 0.9477, 0.9706], ["N", 0.3211, 0.2141, 0.5122], ["O", 0.042, 0.2506, 0.6084], ["N", 0.0837, 0.673, 0.7593], ["Nd", 0.5684, 0.0736, 0.6397], ["Nd", 0.5367, 0.0156, 0.9129], ["N", 0.4486, 0.1524, 0.4144], ["O", 0.4225, 0.8541, 0.881], ["O", 0.8768, 0.6019, 0.8708], ["Nd", 0.9001, 0.4946, 0.4853], ["O", 0.4896, 0.2037, 0.8779], ["O", 0.375, 0.511, 0.5835], ["O", 0.7006, 0.4211, 0.6887], ["Nd", 0.8701, 0.7905, 0.9103], ["Nd", 0.9377, 0.4747, 0.7436], ["O", 0.8055, 0.6849, 0.524], ["O", 0.5123, 0.4959, 0.4419], ["O", 0.6981, 0.3811, 0.5133], ["N", 0.6462, 0.6208, 0.6132], ["O", 0.5344, 0.5121, 0.8845], ["Nd", 0.4497, 0.6643, 0.8404], ["O", 0.1485, 0.0555, 0.4112], ["O", 0.3149, 0.732, 0.688], ["N", 0.624, 0.0489, 0.5118], ["Nd", 0.0264, 0.1393, 0.754], ["O", 0.6499, 0.0617, 0.9782], ["N", 0.2234, 0.6427, 0.8581], ["Nd", 0.7462, 0.1184, 0.8238], ["O", 0.4474, 0.6542, 0.9766], ["O", 0.3648, 0.2288, 0.6145], ["Nd", 0.2237, 0.3326, 0.5668], ["N", 0.7615, 0.9097, 0.6431], ["O", 0.7577, 0.605, 0.436], ["Nd", 0.8873, 0.4015, 0.6455], ["O", 0.7027, 0.2595, 0.6108], ["N", 0.2641, 0.7503, 0.4144], ["O", 0.8971, 0.9714, 0.559], ["N", 0.2464, 0.2481, 0.9706], ["Nd", 0.3112, 0.6365, 0.4739], ["N", 0.4897, 0.745, 0.5113], ["O", 0.8669, 0.275, 0.8653]]}, "definitions": "The barrier for holes is the channel's valence edge less the insulator's, and that for electrons is the insulator's conduction edge less the channel's. By our own rule, the glass's valence edge passes over one filled level for every 20 anions, which in oxides usually puts it 0.2 to 0.7 eV under the highest, and with nitrogen can put it further. Its conduction edge passes over up to as many empty levels that are spread over fewer than ten atoms.", "run_times": ["r²SCAN and HSE06 on the channel's crystal in our DFT code (8 atoms): 9 s on 16 vCPUs (AMD EPYC).", "melt, quench and vibrations of the glass with PET-MAD, 6 runs (92 atoms): 1,351 to 1,465 s each on 4 vCPUs (AMD EPYC).", "r²SCAN relaxation of the glass in our DFT code, 6 runs (92 atoms): 174 to 1,582 s each on 16 vCPUs (AMD EPYC, Intel Xeon).", "levels of the glass in our DFT code, once with HSE06 and twice with dielectric-dependent PBE0, 6 runs (92 atoms): 245 to 805 s each on 16 vCPUs (AMD EPYC, Intel Xeon).", "melt and quench of the insulator on the channel with PET-MAD, 10 runs (228 atoms): 499 to 1,244 s each on 16 vCPUs (AMD EPYC, Intel Xeon).", "r²SCAN relaxation of the stack in our DFT code, 10 runs (228 atoms): 117 to 385 s each on 16 vCPUs (AMD EPYC, Intel Xeon)."]}